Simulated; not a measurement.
{"formula": "Na2Fe2Cl7", "space_group": "P2_1", "property": "electric field gradients and quadrupole couplings", "method": {"name": "r²SCAN+U+rVV10 (U = 2.5 eV on Fe)", "program": "dft", "known_error": "In our tests on 74 crystals, none a known magnet or with a U, 83 quadrupole couplings lay typically 10% from the measured ones, but small ones can be far off, and in four salts with nearly degenerate d orbitals Fe's Mössbauer splittings were mostly 1.6 to 3 times too large."}, "notes": ["The gradients are for atoms at rest. Vzz is the tensor's principal value of largest size. A coupling is the size of eQVzz/h, for the isotope's tabulated quadrupole moment Q (Stone, IAEA, INDC(NDS)-0833, 2021). A site's number counts its element's sites in the structure's order.", "The gradients are those of the magnetic state, whose order, uneven filling of the orbitals or slight distortion can give a site a gradient or an asymmetry that the structure's symmetry forbids. Where it makes a site's atoms differ, the largest is given. An NQR line leaves out the hyperfine field of that order, which would split it.", "The remaining notes are on the crystal's structure and ground state.", "In our tests on five chlorides and bromides, the gap in r²SCAN with a U was up to 1.5 eV too narrow.", "r²SCAN+U+rVV10 can choose the wrong magnetic order, or give one to a crystal that really has none.", "With a U, an order of the d orbitals can distort a crystal far more than it really does."], "caution": "The crystal's structure or ground state is in some doubt; see the notes after the results.", "values": {"sites": {"Na1": {"Vzz_1e21_V_per_m2": 0.7, "asymmetry": 0.21, "isotope": "23Na", "quadrupole_coupling_size_MHz": 1.75, "highest_NQR_line_MHz": 0.881}, "Na2": {"Vzz_1e21_V_per_m2": -0.99, "asymmetry": 0.29, "isotope": "23Na", "quadrupole_coupling_size_MHz": 2.48, "highest_NQR_line_MHz": 1.26}, "Fe1": {"Vzz_1e21_V_per_m2": 14.9, "asymmetry": 0.67}, "Fe2": {"Vzz_1e21_V_per_m2": -3.07, "asymmetry": 0.51}, "Cl1": {"Vzz_1e21_V_per_m2": 9.24, "asymmetry": 0.23, "Vzz_axis": "towards a neighbouring Fe", "isotope": "35Cl", "quadrupole_coupling_size_MHz": 18.3, "highest_NQR_line_MHz": 9.21}, "Cl2": {"Vzz_1e21_V_per_m2": 9.44, "asymmetry": 0.27, "Vzz_axis": "towards a neighbouring Fe", "isotope": "35Cl", "quadrupole_coupling_size_MHz": 18.6, "highest_NQR_line_MHz": 9.44}, "Cl3": {"Vzz_1e21_V_per_m2": 7.89, "asymmetry": 0.28, "Vzz_axis": "towards a neighbouring Fe", "isotope": "35Cl", "quadrupole_coupling_size_MHz": 15.6, "highest_NQR_line_MHz": 7.9}, "Cl4": {"Vzz_1e21_V_per_m2": 10.3, "asymmetry": 0.09, "Vzz_axis": "towards a neighbouring Fe", "isotope": "35Cl", "quadrupole_coupling_size_MHz": 20.3, "highest_NQR_line_MHz": 10.2}, "Cl5": {"Vzz_1e21_V_per_m2": 8.77, "asymmetry": 0.42, "Vzz_axis": "towards a neighbouring Fe", "isotope": "35Cl", "quadrupole_coupling_size_MHz": 17.3, "highest_NQR_line_MHz": 8.91}, "Cl6": {"Vzz_1e21_V_per_m2": 11.5, "asymmetry": 0.27, "Vzz_axis": "towards a neighbouring Fe", "isotope": "35Cl", "quadrupole_coupling_size_MHz": 22.7, "highest_NQR_line_MHz": 11.5}, "Cl7": {"Vzz_1e21_V_per_m2": 9.95, "asymmetry": 0.15, "Vzz_axis": "towards a neighbouring Fe", "isotope": "35Cl", "quadrupole_coupling_size_MHz": 19.6, "highest_NQR_line_MHz": 9.86}}}, "structure": {"cell": {"a": 6.407, "b": 12.933, "c": 7.114, "beta": 96.57}, "sites": [["Na", "2a", 0.0754, 0, 0.1315], ["Na", "2a", 0.1741, 0.174, 0.6288], ["Fe", "2a", 0.3084, 0.4697, 0.4757], ["Fe", "2a", 0.4252, 0.7193, 0.8667], ["Cl", "2a", 0.1115, 0.5436, 0.2235], ["Cl", "2a", 0.1772, 0.6428, 0.6648], ["Cl", "2a", 0.2028, 0.3742, 0.7235], ["Cl", "2a", 0.2599, 0.8148, 0.052], ["Cl", "2a", 0.3377, 0.01, 0.4624], ["Cl", "2a", 0.3421, 0.2976, 0.2943], ["Cl", "2a", 0.4012, 0.0973, 0.9643]], "relaxed_in": "r²SCAN+U+rVV10 (U = 2.5 eV on Fe)", "starting_structure": "a calculated one from the Alexandria database"}, "ground_state": {"method": "r²SCAN+U+rVV10", "program": "dft", "energy_above_hull_meV_per_atom": 66, "magnetic_order": "ferrimagnetic"}, "notes_on_the_results": {"notes": ["By Löwdin's projections, Cl4's p orbital along the axis of Vzz holds 1.74 electrons, and the two across it 1.90 each on average; Cl6's p orbital along the axis of Vzz holds 1.74 electrons, and the two across it 1.91 each on average; Cl7's p orbital along the axis of Vzz holds 1.75 electrons, and the two across it 1.91 each on average. These counts move charge from anions to cations, so they compare only between sites with like neighbours, and to about 0.03 electron. In our tests an imbalance of under 0.2 electron followed the gradient poorly.", "The remaining notes are on the crystal's structure and ground state.", "The crystal's relaxation moved far from the starting structure.", "The crystal's relaxation began in space group P2_1/c with 22 atoms in the primitive cell, and didn't keep that symmetry.", "In rougher runs, whose k-points may differ, another magnetic order lies only 0.3 meV per Fe below the one that is given, and has a gap in r²SCAN+U+rVV10 that is about 0.4 eV wider.", "Against the structure on which the magnetic orders were first compared, the lowest one's relaxation shifts atoms by up to 1.18 Å.", "The electrons with a U may settle in several states, and this is the lowest that a search found in this cell."]}, "run_times": {"this_property": ["r²SCAN+U+rVV10 single point with electric field gradients (22 atoms, 64 k-points, spin-polarised): 50 s on 16 vCPUs (AMD EPYC).", "r²SCAN+U+rVV10 single point (22 atoms, 64 k-points, spin-polarised): 68 s on 16 vCPUs (AMD EPYC).", "Together these used 31 vCPU-minutes."]}}